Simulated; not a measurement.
{"formula": "BaMgZnS3", "space_group": "Cmcm", "property": "phonon spectrum", "method": {"name": "harmonic phonons by finite displacements in r²SCAN", "program": "The DFT code for the forces and phonopy 4.13 for the interpolation, with our own scripts for the force constants and sums", "known_error": "In our tests of r²SCAN on insulators without moments, the highest optical frequency at Γ, without any longitudinal shift, was typically 1.3% from the measured one (91 crystals) and the entropy at 298 K 1.2% (62), with nine in ten within about 6 and 4%, but one soft polar mode was 30% too low."}, "notes": ["The force constants are from frozen waves at 6 distinct wavevectors, on a superlattice that is at least 7 Å across.", "The LO–TO splitting is from Born charges and ε∞ found by perturbation theory with r²SCAN.", "The optical frequencies at Γ are without the shift of the longitudinal modes.", "On a superlattice under 10 Å across the displacements may be off by 5% or more, since it has few of the long waves on which they rest.", "The sums over the modes are given whether or not the crystal survives to each temperature, and leave out anharmonicity and thermal expansion.", "An instability between the calculated wavevectors could be missed, as could a weak one to a uniform strain.", "The Debye temperature is that of a Debye spectrum with the same mean frequency, and can lie far from the usual one, which rests on the sound waves.", "The dispersion's lines are in the reciprocal axes of the conventional cell, and run from Γ up to the wave that doubles the primitive cell. A point with * is interpolated, which is least sure for the lowest branches, and can make a real mode imaginary. At ζ = 0 the longitudinal modes have their shift for that direction. On a superlattice under 10 Å across, a low mode with * can be off by half or more, as one was in our test of HfVGe.", "Wavevectors q are in the reciprocal axes of the conventional cell. After ≡ comes the shortest equivalent one.", "The remaining notes are on the crystal's structure and ground state.", "The gap in r²SCAN is typically 20 to 30% too narrow, by our tests."], "structure": {"cell": {"a": 3.97, "b": 13.571, "c": 9.92}, "sites": [["Ba", "4c", 0, 0.2524, 0.25], ["Mg", "4a", 0, 0, 0], ["Zn", "4c", 0, 0.5325, 0.25], ["S", "4c", 0, 0.9361, 0.25], ["S", "8f", 0, 0.3737, 0.5575]], "relaxed_in": "r²SCAN", "starting_structure": "a calculated one from the Alexandria database"}, "values": {"has_imaginary_modes": false, "highest_frequency_cm-1": 364, "optical_frequencies_at_gamma_cm-1": [59, 60, 63, 74, 96, 109, 114, 120, 126, 128, 135, 137, 141, 146, 149, 163, 167, 189, 189, 219, 220, 238, 246, 257, 260, 263, 264, 267, 289, 321, 322, 324, 348], "highest_longitudinal_frequency_at_gamma_cm-1": 364, "frequencies_at_zone_boundary_cm-1": {"q = (0, 0, 1/2)": [31, 31, 44, 44, 64, 64, 94, 94, 99, 99, 126, 126, 130, 130, 144, 144, 146, 146, 182, 182, 189, 189, 201, 201, 250, 250, 265, 265, 272, 272, 291, 291, 322, 322, 353, 353], "q = (1, 0, 0) ≡ (0, 1, 0)": [33, 51, 61, 65, 65, 74, 83, 100, 103, 106, 112, 113, 124, 135, 139, 142, 146, 148, 163, 166, 191, 191, 215, 226, 246, 254, 255, 261, 263, 267, 272, 309, 314, 322, 336, 362], "q = (1/2, 1/2, 0)": [47, 48, 75, 78, 94, 99, 100, 116, 120, 124, 134, 137, 146, 147, 153, 156, 166, 169, 194, 200, 205, 209, 220, 227, 232, 243, 249, 251, 266, 278, 295, 306, 309, 315, 322, 326], "q = (1/2, 1/2, 1/2)": [48, 48, 76, 76, 96, 96, 106, 106, 121, 121, 134, 134, 146, 146, 157, 157, 180, 180, 198, 198, 210, 210, 213, 213, 222, 222, 261, 261, 281, 281, 289, 289, 313, 313, 326, 326], "q = (1, 0, 1/2) ≡ (0, 1, 1/2)": [51, 51, 67, 67, 86, 86, 86, 86, 95, 95, 107, 107, 130, 130, 143, 143, 144, 144, 178, 178, 191, 191, 200, 200, 247, 247, 265, 265, 276, 276, 287, 287, 322, 322, 346, 346]}, "dispersion_cm-1": {"(ζ, 0, 0)": {"ζ = 0": [0, 0, 0, 59, 60, 63, 74, 97, 109, 114, 120, 127, 128, 135, 141, 141, 146, 149, 163, 167, 189, 219, 220, 238, 244, 246, 257, 260, 263, 264, 289, 321, 322, 324, 331, 348], "ζ = 1/2*": [46, 49, 76, 77, 94, 95, 103, 116, 117, 125, 136, 137, 145, 147, 153, 156, 166, 169, 195, 200, 205, 208, 219, 225, 233, 243, 249, 251, 266, 278, 295, 306, 309, 315, 322, 326], "ζ = 1": [33, 51, 61, 65, 65, 74, 83, 100, 103, 106, 112, 113, 124, 135, 139, 142, 146, 148, 163, 166, 191, 191, 215, 226, 246, 254, 255, 261, 263, 267, 272, 309, 314, 322, 336, 362]}, "(0, ζ, 0)": {"ζ = 0": [0, 0, 0, 59, 60, 63, 74, 96, 109, 114, 120, 128, 135, 137, 141, 142, 149, 163, 167, 167, 189, 189, 219, 223, 238, 246, 257, 260, 264, 267, 278, 320, 321, 322, 324, 364], "ζ = 1/2*": [22, 37, 58, 58, 63, 65, 70, 89, 107, 113, 118, 122, 138, 138, 138, 139, 148, 156, 163, 167, 190, 190, 218, 223, 246, 246, 255, 261, 263, 267, 276, 313, 316, 323, 332, 363], "ζ = 1": [33, 51, 61, 65, 65, 74, 83, 100, 103, 106, 112, 113, 124, 135, 139, 142, 146, 148, 163, 166, 191, 191, 215, 226, 246, 254, 255, 261, 263, 267, 272, 309, 314, 322, 336, 362]}, "(0, 0, ζ)": {"ζ = 0": [0, 0, 0, 59, 63, 66, 74, 96, 109, 114, 120, 127, 128, 137, 141, 142, 146, 149, 167, 170, 189, 189, 220, 220, 238, 257, 260, 263, 264, 267, 289, 303, 322, 324, 348, 357], "ζ = 1/4*": [16, 24, 34, 55, 55, 71, 76, 96, 104, 109, 125, 126, 127, 135, 143, 143, 145, 148, 173, 175, 189, 189, 211, 211, 244, 253, 264, 264, 266, 272, 286, 300, 322, 323, 350, 356], "ζ = 1/2": [31, 31, 44, 44, 64, 64, 94, 94, 99, 99, 126, 126, 130, 130, 144, 144, 146, 146, 182, 182, 189, 189, 201, 201, 250, 250, 265, 265, 272, 272, 291, 291, 322, 322, 353, 353]}}, "density_of_states": {"bin_width_cm-1": 20, "percent_of_modes": [0, 1, 6, 7, 7, 6, 11, 7, 7, 7, 7, 4, 5, 8, 5, 6, 5, 1, 0]}, "mean_frequency_cm-1": 183, "mean_frequency_by_element_cm-1": {"Ba": 82, "Mg": 204, "Zn": 155, "S": 220}, "debye_temperature_of_the_mean_frequency_K": 352, "widest_gap_cm-1": 0, "zero_point_energy_meV_per_atom": 34.1, "vibrational_free_energy_meV_per_atom": {"50 K": 34, "100 K": 30, "200 K": 12, "298 K": -17, "600 K": -147, "1000 K": -378}, "vibrational_entropy_J_per_K_mol_atoms": {"50 K": 3.5, "100 K": 10.8, "200 K": 23.4, "298 K": 32.3, "600 K": 49.0, "1000 K": 61.6}, "isochoric_heat_capacity_J_per_K_mol_atoms": {"50 K": 6.7, "100 K": 14.7, "200 K": 21.2, "298 K": 23.1, "600 K": 24.5, "1000 K": 24.8}, "isochoric_specific_heat_at_298_K_J_per_g_K": 0.429, "mean_on_site_force_constant_N_per_m": {"Ba": 65, "Mg": 65, "Zn": 119, "S": 102}, "rms_displacement_along_one_axis_at_298_K_Å": {"Ba": 0.114, "Mg": 0.11, "Zn": 0.098, "S": 0.098}, "rms_displacement_along_one_axis_at_0_K_Å": {"Ba": 0.042, "Mg": 0.062, "Zn": 0.046, "S": 0.053}, "rms_displacement_by_axis_at_298_K_Å": {"Ba": {"a": 0.09, "b": 0.099, "c": 0.146}, "Mg": {"a": 0.108, "b": 0.124, "c": 0.097}, "Zn": {"a": 0.094, "b": 0.1, "c": 0.1}, "S": {"a": 0.097, "b": 0.1, "c": 0.097}}}, "ground_state": {"method": "r²SCAN", "program": "dft", "energy_above_hull_meV_per_atom": 35, "magnetic_order": "none"}, "notes_on_the_results": {"notes": ["The zone's boundary is listed only where a wave doubles the cell. The softest mode there has 55% of its kinetic energy on Ba, 25% on S and 15% on Zn, and moves the atoms mostly along b. Ba moves furthest.", "The spectrum has no gap wider than 6 cm⁻¹."]}, "run_times": {"this_property": ["r²SCAN single point, 15 runs (12 atoms, 80 k-points): 16 to 25 s each on 4 vCPUs (AMD EPYC), summing to 5.4 min.", "r²SCAN single point, 41 runs (24 atoms, 40 k-points): 8 to 16 s each on 16 vCPUs (AMD EPYC), summing to 8.9 min.", "r²SCAN DFPT permittivity and Born charges with their ground state (12 atoms, 81 k-points, further k-points of its own for the field's response): 23 s on 16 vCPUs (AMD EPYC).", "phonopy, phonon spectrum and thermal properties from given force constants (12 atoms): 2 s on 4 vCPUs (AMD EPYC).", "phonopy, phonon density of states from given force constants (12 atoms): 1 s on 4 vCPUs (AMD EPYC).", "phonopy, phonon dispersion from given force constants (12 atoms): 1 s on 4 vCPUs (AMD EPYC).", "Together these used 2.8 vCPU-hours."]}}